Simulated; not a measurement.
{"formula": "Pt8Te", "space_group": "I4/mmm", "property": "relaxed structure and formation energy", "method": {"name": "r²SCAN", "program": "our DFT code", "known_error": "On alloys and other crystals with few anions or none in our tests, it missed measured formation enthalpies by 0.05 eV per atom and volumes by 1.5% on average. Its competing phases and elements may have used any of our builds. Put on one zero, their energies agreed within 0.13 meV per atom in nine of ten, but about one magnetic run in fifty ended in another state."}, "notes": ["A learned potential took the relaxation's first steps, and DFT finished it. No distortion of lower symmetry was looked for, except any that an order of spins or orbitals brings, so the crystal may be unstable against one.", "The values with spin–orbit coupling rest on a further run, with no atom moved. All the others leave it out. In our tests on six compounds, our DFT code and VASP differed by 0.01 eV per atom on average in the coupling's effect on the formation energy.", "The hull is built from a list of measured and predicted phases of these elements, in the same method. Most of those were relaxed by a learned potential and then loosely by DFT, which in a few left the potential's cell as it was.", "In our tests the cohesive energies of 22 transition metals missed by 0.4 eV per atom on average, and a compound carries its elements' errors in proportion.", "The states at the Fermi level are averaged over about 0.1 eV.", "A label such as Pt1 counts that element's sites, in the structure's order.", "The formation energy is relative to fcc Pt and trigonal Te.", "Our list of phases has no other structure of this formula, so none was compared."], "structure": {"cell": {"a": 8.505, "c": 3.976}, "sites": [["Pt", "8h", 0.3316, 0.3316, 0], ["Pt", "8i", 0.3349, 0, 0], ["Te", "2a", 0, 0, 0]], "relaxed_in": "r²SCAN", "before_relaxation": {"source": "a calculated one from the Alexandria database", "space_group": "I4/mmm", "cell": {"a": 8.601, "c": 3.99}, "sites": [["Pt", "8h", 0.3311, 0.3311, 0], ["Pt", "8i", 0.3352, 0, 0], ["Te", "2a", 0, 0, 0]]}}, "values": {"formation_energy_eV_per_atom": 0.033, "energy_above_hull_meV_per_atom": 118, "cohesive_energy_eV_per_atom": 5.27, "band_gap_eV": 0.0, "states_at_fermi_level_per_eV_per_atom": 0.94, "unenhanced_sommerfeld_coefficient_mJ_per_K2_per_mol_of_atoms": 2.22, "density_g_per_cm3": 19.5, "volume_Å3_per_atom": 15.98, "magnetic_order": "none", "formation_energy_with_spin_orbit_eV_per_atom": 0.062, "band_gap_with_spin_orbit_eV": 0.0, "states_at_fermi_level_with_spin_orbit_per_eV_per_atom": 0.98, "dimensions_of_bonding": 3, "is_polar": false, "nearest_neighbours_Å": {"Pt–Pt": 2.79, "Pt–Te": 2.84}, "neighbours": {"Pt1": "10 Pt at 2.79 to 2.87 Å and 2 Te at 2.84 Å", "Pt2": "11 Pt (5 at 2.81, 2 at 2.82 and 4 at 2.83 Å) and 1 Te at 2.85 Å", "Te": "12 Pt (8 at 2.84 and 4 at 2.85 Å) [TePt₁₂ cuboctahedron]"}, "lowest_mixture_of_other_formulas": [{"formula": "Pt", "share_of_atoms": 0.778}, {"formula": "PtTe", "space_group": "R-3m", "share_of_atoms": 0.222, "formation_energy_eV_per_atom": -0.381, "structure_is_from": "the Materials Project"}], "energy_above_that_mixture_meV_per_atom": 118}, "notes_on_the_results": {"notes": ["No lower state came from starting with parallel or opposed spins."]}, "run_times": {"relaxation_and_ground_state": ["The learned potential PET-MAD, first guess at the structure, which DFT may not use (9 atoms): 13 s on 4 vCPUs (Intel Xeon).", "Our DFT code, r²SCAN single point, 12 runs: from 6 s (9 atoms, 320 k-points, light settings) to 52 s (9 atoms, 320 k-points, spin-polarised, light settings) on 4 vCPUs, summing to 4.0 min.", "Our DFT code, r²SCAN relaxation, 2 runs (9 atoms): 18 s (320 k-points, 5 steps) and 27 s (648 k-points, 4 steps) on 4 vCPUs.", "Our DFT code, r²SCAN single point with band energies (9 atoms, 320 k-points, bands at 150 k-points): 22 s on 4 vCPUs (Intel Xeon 6975P-C).", "Our DFT code, r²SCAN single point with density of states (9 atoms, 192 k-points, 1,536-point k-mesh for the density of states): 26 s on 4 vCPUs (Intel Xeon Platinum 8488C).", "Our DFT code, r²SCAN+SOC single point with density of states (9 atoms, 192 k-points, 1,536-point k-mesh for the density of states): 56 s on 4 vCPUs (AMD EPYC 9R45).", "Together these used 27 vCPU-minutes."]}}